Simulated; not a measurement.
{"formula": "Al5O8", "space_group": "P6_3mc", "property": "electric field gradients and quadrupole couplings", "method": {"name": "r²SCAN", "program": "dft", "known_error": "In our tests on 74 crystals, none a known magnet or with a U, 83 quadrupole couplings lay typically 10% from the measured ones, but small ones can be far off, and in four salts with nearly degenerate d orbitals Fe's Mössbauer splittings were mostly 1.6 to 3 times too large."}, "notes": ["The gradients are for atoms at rest. Vzz is the tensor's principal value of largest size. A coupling is the size of eQVzz/h, for the isotope's tabulated quadrupole moment Q (Stone, IAEA, INDC(NDS)-0833, 2021). A site's number counts its element's sites in the structure's order.", "The gradients are those of the magnetic state, whose order, uneven filling of the orbitals or slight distortion can give a site a gradient or an asymmetry that the structure's symmetry forbids. Where it makes a site's atoms differ, the largest is given. An NQR line leaves out the hyperfine field of that order, which would split it.", "The remaining notes are on the crystal's structure and ground state.", "Without a U, r²SCAN can turn an insulating oxide or halide with moments into a metal.", "r²SCAN can give a metal moments that are too large, or that the real one lacks, and can choose the wrong order."], "caution": "Some of these results are doubtful; see the notes after them.", "structure": {"cell": {"a": 5.541, "c": 8.939}, "sites": [["Al", "2b", "1/3", "2/3", 0], ["Al", "2b", "1/3", "2/3", 0.4127], ["Al", "6c", 0.1617, 0.8383, 0.688], ["O", "2a", 0, 0, 0.087], ["O", "2b", "1/3", "2/3", 0.7978], ["O", "6c", 0.1714, 0.8286, 0.2995], ["O", "6c", 0.4876, 0.5124, 0.5585]], "relaxed_in": "r²SCAN", "starting_structure": "a calculated one from the Alexandria database"}, "values": {"sites": {"Al1": {"Vzz_1e21_V_per_m2": 0.91, "asymmetry": 0.0, "Vzz_axis": "along c (towards a neighbouring O)", "isotope": "27Al", "quadrupole_coupling_size_MHz": 3.22, "highest_NQR_line_MHz": 0.966}, "Al2": {"Vzz_1e21_V_per_m2": 0.0}, "Al3": {"Vzz_1e21_V_per_m2": -1.59, "asymmetry": 0.39, "Vzz_axis": "towards a neighbouring O", "isotope": "27Al", "quadrupole_coupling_size_MHz": 5.62, "highest_NQR_line_MHz": 1.64}, "O1": {"Vzz_1e21_V_per_m2": -2.58, "asymmetry": 0.0, "isotope": "17O", "quadrupole_coupling_size_MHz": 1.6, "highest_NQR_line_MHz": 0.479}, "O2": {"Vzz_1e21_V_per_m2": 2.64, "asymmetry": 0.0, "isotope": "17O", "quadrupole_coupling_size_MHz": 1.63, "highest_NQR_line_MHz": 0.49}, "O3": {"Vzz_1e21_V_per_m2": 4.96, "asymmetry": 0.19, "isotope": "17O", "quadrupole_coupling_size_MHz": 3.07, "highest_NQR_line_MHz": 0.914}, "O4": {"Vzz_1e21_V_per_m2": 2.84, "asymmetry": 0.25, "isotope": "17O", "quadrupole_coupling_size_MHz": 1.76, "highest_NQR_line_MHz": 0.521}}}, "ground_state": {"method": "r²SCAN", "program": "dft", "energy_above_hull_meV_per_atom": 111, "magnetic_order": "ferromagnetic", "kind_of_order_is_decided_in_this_method": false}, "notes_on_the_results": {"notes": ["By Löwdin's projections, Al1's p orbital along the axis of Vzz holds 0.36 electrons, and the two across it 0.37 each on average; Al3's p orbital along the axis of Vzz holds 0.42 electrons, and the two across it 0.41 each on average. These counts move charge from anions to cations, so they compare only between sites with like neighbours, and to about 0.03 electron. In our tests an imbalance of under 0.2 electron followed the gradient poorly.", "At Al2, Vzz is under 0.005 in size, and is counted as zero.", "At O1, O2, O3 and O4, a coarser mesh of k-points may change the gradient by up to a quarter, or by 0.04 × 10²¹ V/m² where it is small.", "The remaining notes are on the crystal's structure and ground state.", "The magnetic order is undecided, since the lowest states are too close to rank with confidence.", "The ground state's Fermi level lies about 0.3 eV below a gap of about 5.9 eV, with 2 holes between them for every 26 atoms."]}, "run_times": {"this_property": ["r²SCAN single point with electric field gradients, 2 runs (26 atoms, spin-polarised): 19 s (320 k-points) and 22 s (600 k-points) on 16 vCPUs (AMD EPYC).", "r²SCAN single point (26 atoms, 486 k-points, spin-polarised): 36 s on 16 vCPUs (AMD EPYC).", "Together these used 21 vCPU-minutes."]}}